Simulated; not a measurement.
{"formula": "YZnPO", "space_group": "R-3m", "property": "point defect", "of": {"defect": "Zr on Y's site"}, "method": {"name": "DD-RSH-CAM supercell at one k-point, with the atoms held where r²SCAN left them after a search in PBEsol, and corrected for its size", "program": "VASP 6.6.1, with our DFT code for the band gap and the permittivities, and pydefect 0.10.1 for the correction", "known_error": "Seventeen donors' levels were 0.19 eV from measured ones on average, but the six deeper than 0.1 eV were 0.4 off and the worst 1.7."}, "notes": ["Charges from +1 to −3 were calculated, in a supercell of 56 atoms whose images lie 10.3 Å apart. There, at one mean-value k-point, away from Γ, VASP relaxed 20 defect structures with PBEsol, and then, with r²SCAN, the best at each charge that the defect held. A relaxation stops, often at its first step in the second functional, once it is predicted to gain under 4 meV more in the first or 8 meV in the second, and that gain is counted. One that runs out of steps may have up to 50 meV left. The size correction (after Kumagai and Oba) uses a static permittivity of 16 to 21 by axis.", "VASP then ran DD-RSH-CAM on six of the defect's structures and on the perfect cell, with the atoms held. Those are the states that were stable in r²SCAN or might become so, with any other spin that lay lowest in PBEsol but that neither of the two could hold, and the hybrid hasn't tested any other charge. The valence-band top is the perfect cell's highest level, moved by r²SCAN's step from its k-point to the true top, and the gap of 2.3 eV is DD-RSH-CAM's by our DFT code. DD-RSH-CAM's share of exact exchange falls from 100% at short range to 13% at long range, which is the inverse of the crystal's electronic permittivity, and is half way between at 0.4 Å.", "Only the nearest neighbours are listed, so longer bonds may be left out.", "The remaining notes are on the crystal's structure and ground state.", "The gap in r²SCAN is typically 20 to 30% too narrow, by our tests."], "caution": "Some of these results are doubtful; see the notes after them.", "values": {"host_band_gap_eV": 2.28, "stable_charges": [1, 0, -1, -2], "transition_levels": [{"charges": "+1/0", "above_valence_band_eV": 1.77, "below_conduction_band_eV": 0.51}, {"charges": "0/-1", "above_valence_band_eV": 1.82, "below_conduction_band_eV": 0.46}, {"charges": "-1/-2", "above_valence_band_eV": 2.23, "below_conduction_band_eV": 0.05}]}, "structure": {"cell": {"a": 3.875, "c": 30.299}, "sites": [["Y", "6c", 0, 0, 0.1203], ["Zn", "6c", 0, 0, 0.3037], ["P", "6c", 0, 0, 0.3877], ["O", "6c", 0, 0, 0.1945]], "relaxed_in": "r²SCAN", "starting_structure": "a calculated one from the Materials Project"}, "ground_state": {"method": "r²SCAN", "program": "our DFT code", "energy_above_hull_meV_per_atom": 0, "magnetic_order": "none"}, "notes_on_the_results": {"notes": ["As the Fermi level rises through the gap, the defect's charge goes from +1 to 0, then −1, then −2. (+1/0) lies 1.77 eV above the valence-band top and 0.51 eV below the conduction-band bottom. (0/−1) lies 1.82 eV above the valence-band top and 0.46 eV below the conduction-band bottom. (−1/−2) lies 2.23 eV above the valence-band top and 0.05 eV below the conduction-band bottom.", "Counting from the valence-band top, the study from r²SCAN's energies, in HSE06's gap of 2.0 eV, has (+1/0) at 1.55 eV; (0/−1) at 1.75 eV. That puts (+1/0) 0.49 eV and (0/−1) 0.30 eV below HSE06's conduction-band bottom. That study's energy at a charge of 0 isn't plain r²SCAN's, whose self-interaction tends to spread a carrier. The trapped electron's energy is taken from its orbital, as calculated in the same structure without that carrier. Not all of that study's levels are settled.", "At a charge of +1, it has 4 O at 2.11 Å and 3 P at 3.01 Å, where Y had 4 O at 2.25 to 2.31 Å and 3 P at 3.00 Å. At a charge of 0, with one unpaired electron and 55% of the atoms' spin on one Zr, it has 4 O at 2.14 to 2.33 Å and 3 P at 2.85 to 3.10 Å, where Y had 4 O at 2.25 to 2.31 Å and 3 P at 3.00 Å. At a charge of −1, it has 4 O at 2.12 to 2.62 Å and 3 P at 2.79 to 3.18 Å, where Y had 4 O at 2.25 to 2.31 Å and 3 P at 3.00 Å, and lies 0.4 Å off the site. At a charge of −2, with one unpaired electron and 63% of the atoms' spin on one Zr, it has 3 O at 2.11 to 2.18 Å and 1 P at 2.73 Å, where Y had 4 O at 2.25 to 2.31 Å and 3 P at 3.00 Å (of which 2 P are now 3.29 Å away and 1 O is now 3.23 Å away), and lies 0.6 Å off the site.", "With self-interaction taken out, the study in r²SCAN traps an electron 0.49 eV from the conduction-band bottom, at a charge of 0. Methods can differ by half an eV or more on such a carrier, even on one structure.", "Where Zr has a partly filled d or f shell, its levels are less sure, since its structures and spins come from semilocal functionals, and a hybrid too can misplace such a shell. That near the conduction-band bottom, and at so high a charge, (−1/−2) may not lie in the gap at all, given the error of the correction for the cell's size.", "The charge 0 is stable by only 0.03 eV, which is within this method's error, so it may not be stable at all. In our tests on nine oxides of Zn, Cd or main-group metals, DD-RSH-CAM's gap was always wider than the measured one, by 0.7 eV on average. So this gap may be too wide, and levels may lie nearer one edge or both than is given.", "The remaining notes are on the crystal's structure and ground state.", "Learned potentials relaxed some other structures of this formula and put them higher, and DFT didn't calculate them, so one may still be lower."]}, "run_times": {"this_property": ["Our DFT code, r²SCAN DFPT permittivity and Born charges with their ground state (8 atoms, 121 k-points, further k-points of its own for the field's response): 18 s on 16 vCPUs (AMD EPYC).", "Our DFT code, RPA@r²SCAN dielectric matrix at one q-point with its ground state (8 atoms, 4 k-points, 1,179 empty bands, 150 eV screening cutoff): 8 s on 16 vCPUs (AMD EPYC).", "Our DFT code, DD-RSH-CAM single point (8 atoms, 100 k-points): 14 s on 16 vCPUs (AMD EPYC).", "Our DFT code, DD-RSH-CAM's screened stand-in single point with band energies (8 atoms, 100 k-points, bands at 2 k-points): 52 s on 16 vCPUs (AMD EPYC).", "Our DFT code, r²SCAN single point (8 atoms, 100 k-points): 6 s on 4 vCPUs (AMD EPYC).", "Our DFT code, HSE06 single point with band energies (8 atoms, 100 k-points, bands at 2 k-points): 32 s on 16 vCPUs (AMD EPYC).", "Our DFT code, r²SCAN single point with band energies (8 atoms, 169 k-points, bands at 4 k-points): 7 s on 4 vCPUs (AMD EPYC).", "Our DFT code, r²SCAN DFPT Γ-point phonons, permittivity and Born charges with their ground state (8 atoms, 121 k-points, further k-points of its own for the field's response): 25 s on 16 vCPUs (AMD EPYC).", "pydefect, finite-size charge corrections, 31 runs: 2 to 3 s each on 4 vCPUs (AMD EPYC), summing to 84 s.", "Its runs, timed or not, include those on the perfect crystal, and the semilocal search for the defect's structures."]}}